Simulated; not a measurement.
{"formula": "Ag2SeO4", "space_group": "Fddd", "property": "Bader charges", "method": {"name": "r²SCAN, with Bader's analysis of the density", "program": "our DFT code", "known_error": "In our tests on over 100 crystals, our DFT code's and VASP's mean charges of an element differed by 0.01 e in the median, and by about 0.3 e at most, in perchlorates, where our DFT code's match a calculation with all the electrons."}, "notes": ["A Bader charge is not an oxidation state: in a salt it's usually smaller, and in an alloy it also counts how the atoms share the space.", "Our own script averages the atoms' charges, and gives any maximum of the density on a bond between two like atoms of a non-metal or metalloid to those atoms.", "The remaining notes are on the crystal's structure and ground state.", "r²SCAN puts Cu's and Ag's filled d levels too high, so such a compound's gap is typically 0.8 to 1.5 eV too narrow, and can close."], "values": {"mean_charges_e": {"Ag": 0.73, "Se": 2.9, "O": -1.09}, "mean_basin_volumes_Å3": {"Ag": 19.0, "Se": 8.3, "O": 14.2}}, "structure": {"origin_choice": 2, "cell": {"a": 5.818, "b": 11.062, "c": 12.825}, "sites": [["Ag", "16f", 0.125, 0.427, 0.125], ["Se", "8a", 0.125, 0.125, 0.125], ["O", "32h", 0.0347, 0.2856, 0.4492]], "relaxed_in": "r²SCAN", "starting_structure": "a calculated one from the Materials Project"}, "ground_state": {"method": "r²SCAN", "program": "our DFT code", "energy_above_hull_meV_per_atom": 0, "magnetic_order": "none"}, "notes_on_the_results": {"notes": ["The remaining notes are on the crystal's structure and ground state.", "The crystal's relaxation began in space group P-1 with 14 atoms in the primitive cell, and ended within 0.03 Å of the higher symmetry of space group Fddd."]}, "run_times": {"this_property": ["Our DFT code, r²SCAN single point with Bader charges (14 atoms, 210 k-points): 13 s on 16 vCPUs (AMD EPYC)."]}}